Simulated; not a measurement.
{"formula": "BaZnSi3O8", "space_group": "P-1", "property": "electric field gradients and quadrupole couplings", "method": {"name": "r²SCAN", "program": "dft", "known_error": "In our tests on 74 crystals, 83 quadrupole couplings of various elements lay typically 10% from the measured ones, and within 25% four times in five, though small ones can be far off."}, "notes": ["The gradients are for atoms at rest. Vzz is the tensor's principal value of largest size. A coupling is the size of eQVzz/h, for the isotope's tabulated quadrupole moment Q (Stone, IAEA, INDC(NDS)-0833, 2021). A site's number counts its element's sites in the structure's order.", "The remaining notes are on the crystal's structure and ground state.", "The gap in r²SCAN is typically 20 to 30% too narrow, by our tests."], "caution": "Some of these results are doubtful; see the notes after them.", "values": {"sites": {"Ba": {"Vzz_1e21_V_per_m2": 15.3, "asymmetry": 0.72, "isotope": "137Ba", "quadrupole_coupling_size_MHz": 87.5, "highest_NQR_line_MHz": 47.3}, "Zn": {"Vzz_1e21_V_per_m2": 4.67, "asymmetry": 0.86, "Vzz_axis": "at 89° to its shortest bond (to O)", "isotope": "67Zn", "quadrupole_coupling_size_MHz": 13.8, "highest_NQR_line_MHz": 3.73}, "Si1": {"Vzz_1e21_V_per_m2": -2.34, "asymmetry": 0.68}, "Si2": {"Vzz_1e21_V_per_m2": -2.76, "asymmetry": 0.24}, "Si3": {"Vzz_1e21_V_per_m2": -4.14, "asymmetry": 0.79}, "O1": {"Vzz_1e21_V_per_m2": 5.09, "asymmetry": 0.64, "isotope": "17O", "quadrupole_coupling_size_MHz": 3.15, "highest_NQR_line_MHz": 0.885}, "O2": {"Vzz_1e21_V_per_m2": 5.9, "asymmetry": 0.44, "isotope": "17O", "quadrupole_coupling_size_MHz": 3.65, "highest_NQR_line_MHz": 1.06}, "O3": {"Vzz_1e21_V_per_m2": 5.75, "asymmetry": 0.69, "isotope": "17O", "quadrupole_coupling_size_MHz": 3.56, "highest_NQR_line_MHz": 0.992}, "O4": {"Vzz_1e21_V_per_m2": 8.0, "asymmetry": 0.4, "isotope": "17O", "quadrupole_coupling_size_MHz": 4.95, "highest_NQR_line_MHz": 1.44}, "O5": {"Vzz_1e21_V_per_m2": 9.13, "asymmetry": 0.11, "isotope": "17O", "quadrupole_coupling_size_MHz": 5.65, "highest_NQR_line_MHz": 1.69}, "O6": {"Vzz_1e21_V_per_m2": 7.27, "asymmetry": 0.3, "isotope": "17O", "quadrupole_coupling_size_MHz": 4.5, "highest_NQR_line_MHz": 1.33}, "O7": {"Vzz_1e21_V_per_m2": 5.54, "asymmetry": 0.7, "isotope": "17O", "quadrupole_coupling_size_MHz": 3.43, "highest_NQR_line_MHz": 0.953}, "O8": {"Vzz_1e21_V_per_m2": 8.42, "asymmetry": 0.3, "isotope": "17O", "quadrupole_coupling_size_MHz": 5.21, "highest_NQR_line_MHz": 1.54}}}, "structure": {"cell": {"a": 7.306, "b": 7.583, "c": 8.189, "alpha": 113.33, "beta": 103.96, "gamma": 102.53}, "sites": [["Ba", "2i", 0.1301, 0.2878, 0.2592], ["Zn", "2i", 0.2136, 0.8201, 0.2044], ["Si", "2i", 0.2491, 0.1846, 0.8364], ["Si", "2i", 0.3314, 0.5842, 0.8291], ["Si", "2i", 0.366, 0.8063, 0.5907], ["O", "2i", 0.0424, 0.1288, 0.8703], ["O", "2i", 0.1993, 0.6743, 0.9442], ["O", "2i", 0.2553, 0.6948, 0.3632], ["O", "2i", 0.2701, 0.3357, 0.7408], ["O", "2i", 0.2688, 0.9724, 0.6996], ["O", "2i", 0.29, 0.6122, 0.6365], ["O", "2i", 0.3942, 0.1037, 0.3266], ["O", "2i", 0.4261, 0.3061, 0.0499]], "relaxed_in": "r²SCAN", "starting_structure": "a guess, made by putting other elements into another crystal's structure, and relaxing or resizing it with learned potentials"}, "ground_state": {"method": "r²SCAN", "program": "dft", "energy_above_hull_meV_per_atom": 0, "magnetic_order": "none"}, "notes_on_the_results": {"notes": ["Where the asymmetry is near 1, Vzz's sign and axis say little."]}, "run_times": {"this_property": ["r²SCAN single point with electric field gradients (26 atoms, 120 k-points): 12 s on 16 vCPUs (AMD EPYC)."]}}